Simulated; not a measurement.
{"formula": "Li2AlO(BO3)", "space_group": "P2_1/c", "property": "band gap under pressure", "method": {"name": "r²SCAN, from cells of slightly less and more volume with the shape and atoms relaxed, at 0 K", "program": "dft", "known_error": "In our tests of r²SCAN on nine mostly stiff crystals without moments, the gap's dE/d ln V was on average 1.0 eV from the measured one and its dE/dP 7 meV per GPa, though a soft crystal's error per GPa can be many times that."}, "notes": ["The remaining notes are on the crystal's structure and ground state.", "The gap in r²SCAN is typically 20 to 30% too narrow, by our tests."], "values": {"gap_slope_with_pressure_meV_per_GPa": 83.7, "gap_slope_with_log_volume_eV": -5.29, "least_direct_gap_slope_with_log_volume_eV": -4.97, "hydrostatic_bulk_modulus_GPa": 63.2}, "structure": {"cell": {"a": 6.282, "b": 5.049, "c": 10.27, "beta": 95.79}, "sites": [["Li", "4e", 0.1061, 0.1368, 0.2882], ["Li", "4e", 0.2257, 0.1714, 0.5721], ["Al", "4e", 0.4988, 0.6489, 0.658], ["B", "4e", 0.2013, 0.6773, 0.4409], ["O", "4e", 0.0505, 0.7022, 0.8598], ["O", "4e", 0.2642, 0.087, 0.9206], ["O", "4e", 0.3026, 0.6942, 0.0495], ["O", "4e", 0.3992, 0.1441, 0.2157]], "relaxed_in": "r²SCAN", "starting_structure": "a measured one from the Crystallography Open Database"}, "ground_state": {"method": "r²SCAN", "program": "dft", "energy_above_hull_meV_per_atom": 13, "band_gap_eV": 5.67, "magnetic_order": "none"}, "notes_on_the_results": {"notes": ["With 2% less and more volume (steps of 0.02 in ln V), and the shape and atoms relaxed, the pressure changes by +1.24 and −1.29 GPa, which is a bulk modulus of 63.2 GPa. Each 1% of volume changes a by 0.73%, b by 0.02% and c by 0.32%, and the angles too.", "The r²SCAN gap changes by +108 meV when squeezed and by −103 meV when stretched, so dE/d ln V is −5.29 eV and dE/dP is 83.7 meV per GPa.", "The least direct gap changes by +100 meV when squeezed and by −99 meV when stretched, so its dE/d ln V is −4.97 eV and its dE/dP is 78.7 meV per GPa."]}, "run_times": {"this_property": ["r²SCAN relaxation in a fixed cell, 9 runs (32 atoms, 120 k-points): from 19 s to 42 s (both of those: 5 steps) on 16 vCPUs (AMD EPYC), summing to 4.0 min.", "r²SCAN single point with band energies, 3 runs (32 atoms): from 7 s to 10 s (both of those: 32 k-points, bands at 55 k-points) on 16 vCPUs (AMD EPYC), summing to 27 s.", "Together these used 72 vCPU-minutes."]}}